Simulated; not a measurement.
{"material": "Fm-3m TaC(100) on Pm-3m SrHg(100)", "family": "joints between two conductors", "design": {"substrate": "SrHg", "film": "TaC", "fit": 1}, "method": "One abrupt interface between two stoichiometric slabs in vacuum, at 0 K, with the film strained to the substrate. Indices are on the axes of each space group's standard setting. Each crystal was relaxed beforehand in r²SCAN+rVV10 in VASP. The learned potential PET-MAD ranked its faces and endings, and with D3 chose the arrangement, and but for magnetic metals and some other magnets set the film's thinning and inner displacements and each slab's far face, which DFT holds as they are. r²SCAN+rVV10 in our DFT code (PAW, 480 eV, dipole correction) relaxed up to 6 Å on each side of the interface, and the same atoms of each slab alone, for up to three pairs of endings. The values are those of the pair with the highest work of separation less the cost of its two cuts, which is the potential's less what the bare slabs gain in DFT.", "check_against_measurements": {"summary": "The works were compared with published values for 30 pairs. The 6 pairs of solid elements, whose values rest on estimated surface energies, were 0.27 J/m² off (root mean square), but the 24 of a metal on a carbide, nitride or boride, mostly measured as liquid drops and then raised by 28% (the median by which the solid metals' calculated surface energies exceed their liquids' measured surface tensions), were 1.3 J/m² too high on average, and their differences hardly beat predicting none (1.15 against 1.26 J/m²). The work functions of 41 faces, nearly all of elements, were 0.31 eV off, and 0.11 eV too low on average. Works between other compounds, and the distance, are unchecked. About a fifth of the library was added after this comparison: most of its magnets, ordered alloys and semimetals, every crystal of over 24 atoms, and those with Pr, Nd or a noble gas.", "properties": {"work of separation": {"bar": "missed, with an error in a change of 1.18 J/m², against a bar of 0.45 and 1.44 for predicting no change", "least_change_taken_as_resolved": "1.45 J/m²"}, "contact potential": {"bar": "missed, with an error in a change of 0.41 eV, against a bar of 0.30 and 0.82 for predicting no change", "least_change_taken_as_resolved": "0.45 eV"}}}, "warnings": ["Nothing tests how far the two crystals would react in time, or whether this interface could be grown. Other faces, endings or oxygen contents can give very different values."], "substrate": {"formula": "SrHg", "space_group": "Pm-3m", "lattice_lengths_A": [3.949, 3.949, 3.949], "face": "(100)", "cells_in_the_ending": 1, "outer_planes_before_relaxing": "Sr, Hg at 2.0 Å", "on_the_relaxed_bare_face": "each element's outermost atom lies at a depth of 0.0 Å for Sr and 1.8 Å for Hg", "bare_work_function_eV": 3.0}, "film": {"formula": "TaC", "space_group": "Fm-3m", "lattice_lengths_A": [4.455, 4.455, 4.455], "face": "(100)", "cells_in_the_ending": 1, "outer_planes_before_relaxing": "TaC, TaC at 2.2 Å", "on_the_relaxed_bare_face": "each element's outermost atom lies at a depth of 0.0 Å for C and 0.2 Å for Ta", "note": "The lattice lengths are the unstrained crystal's, and the bare levels the strained film's.", "bare_work_function_eV": 3.56}, "fit": "8 cells of TaC(100) on 5 of SrHg(100), with [010] along [012], in 78.0 Å² and 126 atoms; the film is strained by −0.9% and −0.9% in the plane and +0.4% along its normal", "values": {"work_of_separation_J_per_m2": 1.21, "shortest_distance_across_A": 2.78, "contact_potential_eV": 0.56}, "standard_errors": {}, "definitions": {"work_of_separation_J_per_m2": "The energy to part the interface into two relaxed slabs, with the film still strained.", "shortest_distance_across_A": "The shortest distance between an atom of the substrate and one of the film.", "contact_potential_eV": "The film's work function less the substrate's, on the bare faces that join."}, "search": ["the learned potential PET-MAD, with D3's dispersion, relaxed 32 placings of 2 pairs of endings, and has a work of separation of 1.43 J/m² for this one", "SrHg ends, before relaxing and in one cell of its face, in Sr, Hg at 2.0 Å", "TaC ends, before relaxing and in one cell of its face, in TaC, TaC at 2.2 Å"], "other_endings": ["in the same DFT with SrHg ending in Hg, Sr at 2.0 Å, which ranks 0.07 J/m² behind: contact potential −0.33 eV and work of separation 1.13 J/m², with a bare work function of 3.89 eV for SrHg and C–Hg nearest across (its joined cell's furthest atom, of Hg, moved 0.31 Å)"], "bonding": "shortest distance across 2.78 Å (C–Sr, the film's atom first); contacts within 1.17 times their covalent radii and 0.7 Å of both atoms' shortest: C–Sr 7.7 per nm² at 2.78–3.12 Å, Ta–Sr 7.7 per nm² at 3.18–3.45 Å", "structure": {"cell_A": [[3.949, 7.897, 0.0], [-7.897, 3.949, 0.0], [0.0, 0.0, 38.4]], "symbols": "Hg Sr Hg Sr Hg Sr Hg Sr Hg Sr Hg Sr Hg Sr Hg Sr Hg Sr Hg Sr Hg Sr Hg Sr Hg Sr Hg Sr Hg Sr Ta C Ta C Ta C Ta C Ta C Ta C Ta C Ta C Ta C Ta C Ta C Ta C Ta C Ta C Ta C Ta C Ta C Ta C Ta C Ta C Ta C Ta C Ta C Ta C Ta C Ta C Ta C Ta C Ta C Ta C Ta C Ta C Ta C Ta C Ta C Ta C Ta C Ta C Ta C Ta C Ta C Ta C Ta C Ta C Ta C Ta C Ta C Ta C", "substrate_atoms": 30, "positions_from_the_learned_potential_A": [[-1.97, 5.92, 7.35], [-3.95, 3.95, 9.22], [-1.97, 5.93, 11.17], [-3.97, 3.94, 13.14], [-1.98, 5.92, 15.0], [-4.08, 3.86, 17.03], [-1.97, 9.87, 7.35], [-3.95, 7.9, 9.22], [-1.97, 9.88, 11.17], [-3.95, 7.88, 13.11], [-2.04, 9.81, 15.12], [-3.81, 7.71, 17.07], [-5.92, 5.92, 7.35], [-3.95, 11.84, 9.22], [-5.92, 5.93, 11.17], [3.95, 7.9, 13.15], [-5.99, 5.99, 15.09], [3.94, 7.89, 17.09], [1.97, 5.92, 7.35], [-0.0, 3.95, 9.22], [1.98, 5.93, 11.17], [-0.0, 3.96, 13.11], [2.03, 5.86, 15.09], [-0.15, 4.14, 17.08], [-1.97, 1.97, 7.35], [-0.0, 7.9, 9.22], [-1.97, 1.98, 11.17], [0.02, 7.9, 13.14], [-1.93, 2.04, 15.12], [0.12, 7.98, 17.02], [-5.46, 6.41, 30.82], [-4.47, 8.38, 31.05], [0.46, 3.44, 28.68], [-5.47, 6.41, 28.76], [-5.47, 6.4, 26.51], [-6.45, 4.43, 26.51], [0.45, 3.44, 24.27], [-5.46, 6.4, 24.31], [-5.44, 6.4, 22.13], [0.46, 3.42, 22.07], [0.5, 3.41, 20.03], [-5.45, 6.42, 19.73], [-3.49, 10.36, 30.82], [-6.45, 4.43, 31.05], [2.43, 7.39, 28.68], [-3.49, 10.35, 28.76], [-3.49, 10.35, 26.51], [-4.48, 8.38, 26.51], [2.43, 7.39, 24.27], [-3.49, 10.35, 24.29], [-3.49, 10.38, 22.09], [2.41, 7.38, 22.05], [2.4, 7.37, 19.99], [-3.52, 10.37, 19.66], [-4.47, 3.45, 30.82], [-3.49, 5.42, 31.05], [-6.45, 4.43, 28.68], [-4.48, 3.44, 28.76], [-4.48, 3.44, 26.51], [-1.52, 9.37, 26.51], [-6.45, 4.43, 24.26], [-4.48, 3.44, 24.28], [-4.45, 3.43, 22.06], [-6.44, 4.44, 22.05], [-6.42, 4.45, 20.0], [-4.46, 3.46, 19.68], [-1.51, 4.43, 30.82], [-0.53, 6.41, 31.05], [-3.49, 5.42, 28.68], [-1.52, 4.43, 28.76], [-1.52, 4.43, 26.51], [-2.5, 2.46, 26.51], [-3.49, 5.41, 24.27], [-1.52, 4.43, 24.29], [-1.52, 4.41, 22.07], [-3.48, 5.42, 22.03], [-3.47, 5.44, 19.97], [-1.5, 4.42, 19.65], [-2.5, 7.4, 30.82], [-1.51, 9.37, 31.05], [-4.48, 8.38, 28.68], [-2.5, 7.39, 28.76], [-2.5, 7.39, 26.51], [-3.49, 5.42, 26.51], [-4.48, 8.38, 24.27], [-2.51, 7.39, 24.29], [-2.5, 7.41, 22.08], [-4.49, 8.4, 22.07], [-4.52, 8.41, 20.03], [-2.53, 7.41, 19.65], [0.46, 8.38, 30.82], [-2.5, 2.46, 31.05], [-1.52, 9.37, 28.68], [0.46, 8.38, 28.76], [0.46, 8.38, 26.51], [-0.53, 6.4, 26.51], [-1.51, 9.37, 24.24], [0.45, 8.38, 24.28], [0.43, 8.39, 22.05], [-1.53, 9.38, 21.99], [-1.55, 9.39, 19.91], [0.44, 8.37, 19.68], [-0.53, 1.47, 30.82], [0.46, 3.45, 31.05], [-2.5, 2.46, 28.68], [-0.53, 1.47, 28.76], [-0.53, 1.47, 26.51], [2.43, 7.39, 26.51], [-2.51, 2.46, 24.25], [-0.53, 1.47, 24.29], [-0.54, 1.44, 22.09], [-2.5, 2.44, 21.99], [-2.47, 2.43, 19.91], [-0.5, 1.45, 19.67], [1.45, 5.42, 30.82], [2.44, 7.39, 31.05], [-0.53, 6.4, 28.68], [1.44, 5.42, 28.76], [1.44, 5.42, 26.51], [0.46, 3.44, 26.51], [-0.53, 6.41, 24.26], [1.44, 5.42, 24.31], [1.41, 5.43, 22.12], [-0.56, 6.4, 22.03], [-0.55, 6.38, 19.97], [1.42, 5.4, 19.71]], "relaxed_positions_A": [[-1.97, 5.92, 7.35], [-3.95, 3.95, 9.22], [-1.97, 5.93, 11.17], [-3.97, 3.96, 13.21], [-1.97, 5.92, 15.08], [-4.14, 3.83, 17.15], [-1.97, 9.87, 7.35], [-3.95, 7.9, 9.22], [-1.97, 9.88, 11.17], [-3.96, 7.89, 13.18], [-2.0, 9.8, 15.2], [-3.69, 7.71, 17.2], [-5.92, 5.92, 7.35], [-3.95, 11.84, 9.22], [-5.92, 5.93, 11.17], [3.95, 7.9, 13.22], [-5.98, 5.99, 15.23], [3.94, 7.9, 17.16], [1.97, 5.92, 7.35], [-0.0, 3.95, 9.22], [1.98, 5.93, 11.17], [0.01, 3.97, 13.18], [2.04, 5.86, 15.22], [-0.23, 4.16, 17.2], [-1.97, 1.97, 7.35], [-0.0, 7.9, 9.22], [-1.97, 1.98, 11.17], [0.03, 7.9, 13.21], [-1.94, 2.06, 15.2], [0.19, 8.03, 17.15], [-5.45, 6.42, 31.02], [-4.47, 8.39, 31.25], [0.46, 3.45, 28.88], [-5.46, 6.41, 28.96], [-5.46, 6.41, 26.7], [-6.44, 4.44, 26.7], [0.44, 3.45, 24.43], [-5.46, 6.42, 24.49], [-5.42, 6.35, 22.3], [0.48, 3.44, 22.25], [0.51, 3.42, 20.2], [-5.43, 6.43, 19.92], [-3.48, 10.37, 31.02], [-6.44, 4.44, 31.25], [2.44, 7.4, 28.88], [-3.48, 10.36, 28.96], [-3.48, 10.36, 26.7], [-4.47, 8.39, 26.7], [2.47, 7.4, 24.42], [-3.48, 10.35, 24.48], [-3.48, 10.42, 22.27], [2.42, 7.39, 22.19], [2.41, 7.36, 20.11], [-3.5, 10.37, 19.87], [-4.47, 3.46, 31.02], [-3.48, 5.43, 31.25], [-6.45, 4.44, 28.88], [-4.47, 3.45, 28.96], [-4.47, 3.45, 26.7], [-1.51, 9.37, 26.7], [-6.48, 4.43, 24.42], [-4.46, 3.44, 24.48], [-4.46, 3.47, 22.25], [-6.42, 4.44, 22.2], [-6.41, 4.47, 20.11], [-4.45, 3.46, 19.89], [-1.5, 4.44, 31.02], [-0.52, 6.42, 31.25], [-3.48, 5.43, 28.88], [-1.51, 4.44, 28.96], [-1.51, 4.44, 26.7], [-2.5, 2.46, 26.7], [-3.45, 5.44, 24.42], [-1.5, 4.42, 24.48], [-1.53, 4.46, 22.26], [-3.48, 5.42, 22.19], [-3.46, 5.45, 20.1], [-1.49, 4.41, 19.88], [-2.49, 7.41, 31.02], [-1.5, 9.38, 31.25], [-4.47, 8.39, 28.88], [-2.5, 7.4, 28.96], [-2.5, 7.4, 26.7], [-3.48, 5.43, 26.7], [-4.45, 8.4, 24.43], [-2.5, 7.41, 24.48], [-2.47, 7.37, 22.26], [-4.48, 8.39, 22.25], [-4.51, 8.41, 20.2], [-2.52, 7.42, 19.88], [0.47, 8.39, 31.02], [-2.49, 2.47, 31.25], [-1.51, 9.38, 28.88], [0.46, 8.39, 28.96], [0.47, 8.39, 26.7], [-0.52, 6.41, 26.7], [-1.54, 9.37, 24.41], [0.46, 8.4, 24.48], [0.46, 8.36, 22.25], [-1.51, 9.38, 22.18], [-1.54, 9.4, 20.07], [0.45, 8.38, 19.89], [-0.52, 1.48, 31.02], [0.47, 3.45, 31.25], [-2.5, 2.47, 28.88], [-0.52, 1.48, 28.96], [-0.52, 1.48, 26.7], [2.44, 7.4, 26.7], [-2.46, 2.48, 24.41], [-0.53, 1.49, 24.48], [-0.52, 1.41, 22.27], [-2.49, 2.45, 22.18], [-2.45, 2.44, 20.08], [-0.5, 1.46, 19.87], [1.46, 5.43, 31.02], [2.44, 7.4, 31.25], [-0.52, 6.41, 28.88], [1.45, 5.43, 28.96], [1.45, 5.43, 26.7], [0.47, 3.45, 26.7], [-0.55, 6.4, 24.42], [1.45, 5.42, 24.49], [1.42, 5.48, 22.3], [-0.53, 6.41, 22.19], [-0.54, 6.39, 20.1], [1.43, 5.4, 19.92]], "largest_force_eV_per_A": 0.068}, "run_times": ["structure search with the learned potential PET-MAD and D3 (126 atoms): 174 s on 16 vCPUs (AMD EPYC).", "r²SCAN+rVV10 relaxation of a slab in our DFT code, 4 runs (96 to 126 atoms): 74 to 1,029 s each on 16 vCPUs (AMD EPYC, Intel Xeon).", "r²SCAN+rVV10 single point of a slab in our DFT code, 3 runs (96 to 126 atoms): 101 to 270 s each on 16 vCPUs (AMD EPYC, Intel Xeon).", "r²SCAN+rVV10 relaxation of a slab in our DFT code, 2 runs (30 atoms): 50 to 128 s each on 16 vCPUs (AMD EPYC, Intel Xeon).", "r²SCAN+rVV10 single point of a slab in our DFT code, 2 runs (30 atoms): 109 to 114 s each on 16 vCPUs (Intel Xeon)."]}